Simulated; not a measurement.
{"material": "amorphous Sr₃₆Hf₃₅Al₂₉ oxide", "family": "amorphous high-κ oxides", "design": {"base": "Al", "second": "Sr", "second_percent": 36, "third": "Hf", "third_percent": 35, "fourth": null, "fourth_percent": 0, "nitrogen": 0}, "nominal_atomic_percent": {"Al": 11.62, "Hf": 14.03, "O": 59.92, "Sr": 14.43}, "method": "One cell of this glass, which learned potentials quenched from the melt and DFT then relaxed. One cell's values scatter about the glass's. Springs kept the hot anions from pairing. So fast a quench leaves more disorder than a real glass has, and the composition may really crystallise or unmix. VASP then calculated the cells in r²SCAN+rVV10 at one k-point, without spin. A cell counts as relaxed if no force is over 0.15 eV/Å. A learned potential proposes how the ions follow a strain or a field, and directions in which it slides are pinned. That can leave one cell's modulus a fifth too high. The moduli are Voigt's averages, an upper bound. Neighbours are counted within 1.32 times the cation's usual distance to its three nearest anions, and their means are over the cations. The mean bond length averages each kind of bond's median. The formation energy is from the elements' crystals and molecules, whose runs had their own cutoff and k-meshes, with no correction. The electrons' responses are plain r²SCAN's. The spectrum is of independent electrons on a finer mesh, with the empty bands raised by HSE06's shift. Tauc's line is fitted where α is 30,000 to 200,000 per cm, and no gap is given where it ends well below the cells' lowest transitions. The index is at 633 nm, from ε∞ in a finite field, with that spectrum's dispersion.", "check_against_measurements": {"summary": "Against measurements on dense films and bulk glasses of oxides and oxynitrides, this method's mean error, and its root-mean-square error in a change, were: density 1% low and 5% (45 cases); Young's modulus 18% low and 21% (29 cases); index 1% high and 3% (34 cases); dielectric constant κ 3% low and 37% (76 cases); Tauc gap 13% low and 23% (31 cases, and 1 with no value). Over amorphous materials of all sorts, they were 1% high and 2% for 50 bond lengths, and 1% high and 13% for 53 coordination numbers. No formation energy or thermal conductivity was compared.", "properties": {"density": {"bar": "met", "least_change_taken_as_resolved": "12%"}, "Young's modulus": {"bar": "missed, with an error in a change of 21% (23% among films), against a bar of 11% and 64% for predicting no change", "least_change_taken_as_resolved": "26%"}, "refractive index": {"bar": "missed, with an error in a change of 4.1% among films, against a bar of 3.5% and 19% for predicting no change", "least_change_taken_as_resolved": "7%"}, "dielectric constant κ": {"bar": "missed, with an error in a change of 37% (45% among films), against a bar of 15% and 90% for predicting no change", "least_change_taken_as_resolved": "57%"}, "Tauc gap": {"bar": "missed, with an error in a change of 23%, against a bar of 9% and 39% for predicting no change", "least_change_taken_as_resolved": "26%"}, "mean bond length": {"bar": "missed, with an error in a change of 2.7% among films, against a bar of 2% and 22% for predicting no change", "least_change_taken_as_resolved": "4%"}, "mean coordination number": {"bar": "missed, with an error in a change of 13% (15% among films), against a bar of 10% and 69% for predicting no change", "least_change_taken_as_resolved": "17%"}}}, "atoms_in_the_cell": {"Al": 12, "Hf": 14, "O": 61, "Sr": 15}, "density_g_per_cm3": 5.842, "youngs_modulus_gpa": 103.891, "mean_coordination": 5.683, "mean_bond_length_angstrom": 2.232, "formation_energy_ev_per_atom": -3.452, "static_dielectric_constant": 11.844, "refractive_index": 1.832, "tauc_gap_ev": 5.621, "bulk_modulus_gpa": 93.148, "shear_modulus_gpa": 39.529, "electronic_dielectric_constant": 3.276, "hse06_gap_between_levels_at_gamma_ev": 5.27, "failures": [], "structure_from_the_learned_potential": {"cubic_cell_side_angstrom": 11.342, "positions_angstrom": {"Al": [[9.886, 0.243, 2.635], [6.913, 7.779, 2.457], [1.186, 6.771, 7.349], [1.024, 0.11, 1.376], [4.264, 7.326, 6.257], [0.448, 5.956, 4.607], [10.929, 9.568, 7.567], [2.361, 8.451, 0.445], [3.073, 6.067, 9.206], [9.844, 4.514, 3.237], [0.921, 5.527, 1.843], [4.882, 9.964, 1.954]], "Hf": [[10.119, 0.77, 6.49], [8.612, 8.834, 10.838], [6.299, 4.342, 2.252], [2.05, 2.97, 10.924], [4.633, 0.297, 10.15], [5.003, 4.057, 10.87], [7.695, 5.326, 9.842], [0.581, 1.988, 4.017], [7.711, 2.076, 8.376], [10.215, 7.912, 2.484], [4.502, 10.001, 4.958], [8.865, 7.308, 7.806], [5.59, 4.485, 7.534], [7.351, 0.967, 0.451]], "O": [[3.517, 7.983, 4.771], [9.678, 2.201, 7.987], [4.089, 2.248, 10.871], [1.381, 5.659, 6.012], [5.987, 9.133, 3.103], [10.852, 3.153, 2.824], [0.135, 7.58, 3.99], [3.136, 6.97, 7.576], [8.154, 4.177, 3.11], [5.459, 11.236, 0.789], [8.471, 2.003, 10.454], [9.923, 9.829, 2.849], [9.551, 5.004, 10.14], [1.371, 5.706, 8.761], [8.254, 10.72, 10.779], [7.755, 5.587, 7.768], [6.099, 11.078, 5.287], [1.626, 5.291, 3.404], [10.222, 5.146, 4.799], [0.978, 4.402, 0.535], [5.474, 3.345, 3.727], [5.001, 5.704, 9.215], [10.237, 10.054, 6.022], [3.137, 4.567, 10.249], [0.079, 11.231, 7.88], [0.708, 0.172, 3.161], [1.475, 7.14, 1.305], [2.782, 7.592, 10.256], [3.99, 3.481, 7.201], [6.103, 6.292, 2.907], [10.621, 6.563, 7.496], [5.032, 8.832, 6.665], [0.958, 8.546, 7.268], [6.552, 3.665, 9.333], [0.621, 2.554, 9.729], [6.638, 5.316, 0.195], [4.372, 4.552, 1.39], [7.986, 8.11, 6.325], [9.784, 0.94, 4.388], [7.236, 8.281, 0.815], [8.445, 7.568, 3.308], [8.138, 0.555, 6.953], [10.678, 0.617, 1.049], [3.001, 10.751, 5.972], [10.477, 5.739, 2.051], [0.29, 2.115, 6.004], [2.458, 2.344, 4.208], [6.351, 2.717, 0.919], [5.04, 9.776, 9.57], [6.256, 0.876, 9.186], [1.557, 9.991, 0.579], [8.203, 0.763, 2.197], [1.941, 1.566, 1.034], [3.99, 8.627, 1.182], [5.248, 5.857, 6.043], [10.173, 8.193, 0.45], [3.883, 10.767, 3.135], [9.739, 8.995, 8.816], [7.732, 7.436, 9.612], [3.023, 0.358, 9.113], [6.942, 3.142, 6.793]], "Sr": [[3.377, 4.326, 5.014], [7.201, 1.849, 4.699], [3.012, 9.453, 8.218], [3.685, 6.745, 2.734], [10.505, 0.556, 9.947], [11.102, 4.093, 7.7], [4.01, 1.798, 2.34], [2.476, 1.474, 7.113], [7.632, 5.906, 5.079], [1.156, 9.602, 4.755], [0.075, 6.518, 10.495], [10.15, 3.23, 0.424], [5.344, 7.725, 10.644], [6.678, 10.122, 7.726], [8.187, 9.802, 4.644]]}}, "structure_relaxed_by_dft": {"cubic_cell_side_angstrom": 11.327, "positions_angstrom": {"Al": [[9.883, 0.25, 2.632], [6.906, 7.776, 2.452], [1.197, 6.757, 7.336], [1.021, 0.122, 1.372], [4.263, 7.316, 6.239], [0.451, 5.953, 4.606], [10.916, 9.545, 7.547], [2.358, 8.445, 0.436], [3.079, 6.051, 9.185], [9.827, 4.516, 3.233], [0.917, 5.527, 1.837], [4.866, 9.949, 1.958]], "Hf": [[10.109, 0.767, 6.488], [8.607, 8.817, 10.812], [6.288, 4.344, 2.235], [2.046, 2.975, 10.909], [4.617, 0.285, 10.151], [5.001, 4.036, 10.851], [7.689, 5.319, 9.829], [0.577, 1.994, 4.017], [7.698, 2.068, 8.37], [10.198, 7.903, 2.481], [4.503, 9.986, 4.952], [8.851, 7.287, 7.79], [5.593, 4.488, 7.523], [7.333, 0.958, 0.444]], "O": [[3.516, 7.981, 4.757], [9.663, 2.206, 7.965], [4.072, 2.234, 10.857], [1.388, 5.636, 6.004], [5.977, 9.128, 3.104], [10.828, 3.151, 2.819], [0.143, 7.575, 3.983], [3.14, 6.958, 7.558], [8.14, 4.182, 3.088], [5.445, 11.224, 0.806], [8.458, 1.999, 10.433], [9.913, 9.819, 2.841], [9.547, 4.992, 10.122], [1.382, 5.683, 8.744], [8.234, 10.702, 10.762], [7.737, 5.568, 7.753], [6.099, 11.075, 5.279], [1.622, 5.284, 3.397], [10.205, 5.148, 4.797], [0.967, 4.404, 0.528], [5.464, 3.361, 3.73], [4.997, 5.698, 9.192], [10.229, 10.04, 6.003], [3.138, 4.569, 10.247], [0.08, 11.207, 7.87], [0.678, 0.181, 3.15], [1.471, 7.137, 1.298], [2.774, 7.583, 10.235], [3.979, 3.49, 7.213], [6.086, 6.292, 2.892], [10.619, 6.558, 7.499], [5.035, 8.821, 6.652], [0.966, 8.53, 7.245], [6.544, 3.661, 9.321], [0.613, 2.55, 9.715], [6.635, 5.305, 0.198], [4.359, 4.546, 1.386], [7.968, 8.092, 6.313], [9.766, 0.945, 4.391], [7.233, 8.265, 0.811], [8.431, 7.561, 3.311], [8.134, 0.527, 6.986], [10.66, 0.627, 1.034], [3.003, 10.741, 5.976], [10.458, 5.74, 2.05], [0.298, 2.108, 6.004], [2.461, 2.33, 4.2], [6.333, 2.714, 0.909], [5.043, 9.753, 9.573], [6.241, 0.882, 9.205], [1.56, 9.991, 0.568], [8.195, 0.765, 2.186], [1.933, 1.583, 1.049], [3.984, 8.616, 1.177], [5.247, 5.849, 6.025], [10.16, 8.172, 0.45], [3.847, 10.742, 3.131], [9.722, 8.976, 8.803], [7.717, 7.418, 9.594], [3.011, 0.341, 9.107], [6.927, 3.128, 6.783]], "Sr": [[3.379, 4.311, 5.008], [7.187, 1.858, 4.688], [3.016, 9.437, 8.201], [3.669, 6.729, 2.721], [10.487, 0.551, 9.926], [11.088, 4.085, 7.695], [4.011, 1.796, 2.349], [2.474, 1.48, 7.114], [7.607, 5.9, 5.058], [1.166, 9.596, 4.745], [0.088, 6.503, 10.469], [10.129, 3.221, 0.429], [5.337, 7.698, 10.64], [6.675, 10.094, 7.738], [8.182, 9.795, 4.637]]}}, "run_times": ["melt and quench on the learned potential PET-MAD-S 1.6 (with VASP's single points, to correct its pressure), 6 runs (95 to 102 atoms): 3,137 to 8,641 s each on 4 vCPUs (AMD EPYC, Intel Xeon).", "r²SCAN+rVV10 relaxation in VASP, 6 runs (95 to 102 atoms): 373 to 618 s each on 16 vCPUs (AMD EPYC, Intel Xeon).", "r²SCAN response to a field in VASP, 4 runs (100 to 102 atoms): 796 to 1,944 s each on 16 vCPUs (AMD EPYC, Intel Xeon).", "r²SCAN+rVV10 force constants in VASP, 4 runs (100 to 102 atoms): 568 to 954 s each on 16 vCPUs (AMD EPYC, Intel Xeon).", "r²SCAN+rVV10 elastic constants in VASP, 6 runs (95 to 102 atoms): 1,053 to 2,420 s each on 16 vCPUs (AMD EPYC, Intel Xeon).", "HSE06 levels in VASP, 4 runs (100 to 102 atoms): 252 to 320 s each on 16 vCPUs (AMD EPYC).", "r²SCAN optical spectrum in VASP, 4 runs (100 to 102 atoms): 383 to 1,350 s each on 16 vCPUs (AMD EPYC, Intel Xeon)."]}